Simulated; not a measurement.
{"formula": "Nb2Ir2GaSb", "space_group": "I-42d", "property": "lattice thermal conductivity", "of": {"temperature_K": 300}, "method": {"name": "the phonons' Boltzmann equation with three-phonon, four-phonon and isotope scattering, and wave-like tunnelling between branches, on forces from r²SCAN", "program": "The DFT code, phono3py 4.13 and FourPhonon 1.3, with our own scripts for the force constants", "known_error": "In our test of r²SCAN near 300 K on 44 crystals that are bonded in three dimensions, it lay typically 13% above single crystals' measured values and 50% above polycrystals', and one in ten was off by a factor of 2."}, "notes": ["The conductivity is a mean over directions, for the perfect lattice as it is at 0 K, whether or not that survives to this temperature.", "The force constants were fitted to the forces in 118 randomly displaced supercells, with Born charges found by perturbation theory with r²SCAN.", "The strongest bonds set the cubic forces' share, which says little of a loosely held atom.", "The carriers' medians are weighted by the heat that each mode carries, and that of the free path needn't be the product of the other two. These medians follow whichever modes still carry the heat, so more scattering can raise them.", "Branches are counted from the lowest at each wavevector.", "The phonons' mesh has 810 wavevectors, and a listed mode's share of the heat is that of all its equivalent wavevectors together. The modes nearest Γ also stand for the longer waves that the mesh misses, so their shares, and those of the lowest frequencies, depend on the mesh.", "Tunnelling between branches is in the conductivity, and is left out of the shares of the heat and of the medians.", "The crystal is taken as perfectly ordered, and any mixing of its elements on one kind of site, as in a solid solution, would usually lower the conductivity, and greatly if their masses differ widely.", "Wavevectors q are in the reciprocal axes of the conventional cell.", "The values leave out spin–orbit coupling.", "The remaining notes are on the crystal's structure and ground state.", "In an intermetallic compound, boride, carbide or silicide of a transition metal, the gap in r²SCAN can be too wide as well as too narrow."], "structure": {"cell": {"a": 6.107, "c": 12.198}, "sites": [["Nb", "8c", 0, 0, 0.2445], ["Ir", "8d", 0.2458, 0.25, 0.125], ["Ga", "4a", 0, 0, 0], ["Sb", "4b", 0, 0, 0.5]], "relaxed_in": "r²SCAN", "starting_structure": "a calculated one from the Open Quantum Materials Database"}, "values": {"conductivity_W_per_m_K": 19, "conductivity_by_axis_W_per_m_K": {"a": 19, "b": 19, "c": 17}, "isotopically_pure_conductivity_W_per_m_K": 19, "conductivity_in_100_nm_grains_W_per_m_K": 9.6, "conductivity_by_axis_within_one_100_nm_grain_W_per_m_K": {"a": 10, "b": 10, "c": 8.7}, "frequency_below_which_heat_is_carried_in_100_nm_grains_cm-1": {"50%": 89, "90%": 167}, "percent_of_heat_by_the_lowest_three_branches_in_100_nm_grains": 52, "lattice_thermal_diffusivity_mm2_per_s": 9.0, "isochoric_heat_capacity_MJ_per_m3_K": 2.06, "heat_carriers": {"median_free_path_nm": 91, "median_speed_km_per_s": 2.5, "median_lifetime_ps": 28, "percent_of_heat_capacity_that_carries_half_the_heat": 1.8}, "frequency_below_which_heat_is_carried_cm-1": {"50%": 66, "90%": 144}, "percent_of_heat_by_frequency_cm-1": {"0 to 20": 8, "20 to 40": 19, "40 to 60": 18, "60 to 80": 17, "80 to 100": 13, "100 to 120": 8, "120 to 140": 6, "140 to 160": 4, "160 to 180": 3, "over 180": 4}, "percent_of_heat_by_branch": {"1": 24, "2": 20, "3": 26, "4": 3, "5": 2, "6": 1, "7 to 36": 23}, "modes_that_carry_the_most_heat": [{"branch": 3, "at": "q = (1/9, 0, 0)", "equivalent_wavevectors": 4, "frequency_cm-1": 30, "speed_km_per_s": 4.9, "lifetime_ps": 180, "percent_of_heat": 4.1}, {"branch": 3, "at": "q = (1/9, 0, 1/5)", "equivalent_wavevectors": 8, "frequency_cm-1": 42, "speed_km_per_s": 5.0, "lifetime_ps": 80, "percent_of_heat": 3.1}, {"branch": 1, "at": "q = (1/9, 0, 0)", "equivalent_wavevectors": 4, "frequency_cm-1": 17, "speed_km_per_s": 2.8, "lifetime_ps": 290, "percent_of_heat": 2.1}, {"branch": 2, "at": "q = (1/9, 0, 0)", "equivalent_wavevectors": 4, "frequency_cm-1": 17, "speed_km_per_s": 2.8, "lifetime_ps": 280, "percent_of_heat": 2.1}, {"branch": 3, "at": "q = (0, 0, 1/5)", "equivalent_wavevectors": 2, "frequency_cm-1": 27, "speed_km_per_s": 4.9, "lifetime_ps": 200, "percent_of_heat": 2.0}, {"branch": 2, "at": "q = (1/9, 0, 1/5)", "equivalent_wavevectors": 8, "frequency_cm-1": 23, "speed_km_per_s": 2.8, "lifetime_ps": 160, "percent_of_heat": 1.9}, {"branch": 3, "at": "q = (1/9, 1/9, 1/5)", "equivalent_wavevectors": 8, "frequency_cm-1": 53, "speed_km_per_s": 5.0, "lifetime_ps": 48, "percent_of_heat": 1.7}, {"branch": 3, "at": "q = (1/9, 1/9, 0)", "equivalent_wavevectors": 4, "frequency_cm-1": 44, "speed_km_per_s": 5.0, "lifetime_ps": 78, "percent_of_heat": 1.6}], "heat_capacity_weighted_anharmonic_linewidth_percent_of_frequency": 0.3, "cubic_forces_at_classical_thermal_displacements_percent_of_harmonic": 12, "four_phonon_percent_of_heat_carrying_phonons_scattering": 4, "tunnelling_percent_of_conductivity": 2}, "ground_state": {"method": "r²SCAN", "program": "dft", "energy_above_hull_meV_per_atom": 0, "magnetic_order": "none"}, "notes_on_the_results": {"notes": ["The conductivity would be 4% higher without four-phonon scattering, and 1% lower in the relaxation-time approximation.", "Our own correction for the longest sound waves, which phono3py's mesh samples poorly, gives 10% of the conductivity.", "The grains' walls are taken to scatter every phonon. The conductivity in grains includes 0.35 W/(m K) of tunnelling, which was calculated again with the walls' scattering added to the modes' widths. The values by axis within one grain include tunnelling.", "By the fitted force constants, the lowest optical mode at Γ is 105 cm⁻¹, with 66% of its kinetic energy on Ir and 31% on Sb; and the lowest mode of the waves that double the cell, at the zone-boundary point q = (0, 0, 1), is 70 cm⁻¹, moving the atoms mostly perpendicular to c, with 55% of its kinetic energy on Ir, 18% on Nb and 17% on Sb. A mode can be low because its atoms are heavy, so these shares needn't show which atom is held most loosely.", "A separate calculation of its harmonic spectrum, by frozen waves, found no imaginary mode at its own wavevectors."]}, "run_times": {"this_property": ["Drawing of randomly displaced supercells: 2 s on 4 vCPUs (AMD EPYC).", "r²SCAN single point, 112 runs: from 11 s (36 atoms, 12 k-points) to 39 s (60 atoms, 16 k-points) on 16 vCPUs (AMD EPYC), summing to 37 min.", "r²SCAN single point, 10 runs (36 atoms, 9 k-points): 27 to 36 s each on 4 vCPUs (AMD EPYC), summing to 5.6 min.", "r²SCAN DFPT permittivity and Born charges with their ground state (12 atoms, 200 k-points, further k-points of its own for the field's response): 66 s on 16 vCPUs (AMD EPYC).", "phono3py and FourPhonon, phonon Boltzmann transport with three-phonon scattering and randomly sampled four-phonon processes, after a fit of force constants to given forces (12 atoms, 810 three-phonon q-points): 4.7 min on 16 vCPUs (AMD EPYC).", "Together these used 12 vCPU-hours."]}}